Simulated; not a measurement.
{"material": "amorphous Si₀.₆Sr₀.₄O₀.₉₇N₀.₄₂ on 4H-SiC", "family": "amorphous insulators on GaN and silicon carbide", "design": {"channel": "4H-SiC", "host": "Si", "guest": "Sr", "share": 0.4, "nitrogen": 0.3}, "what": "one periodic stack of amorphous Si₀.₆Sr₀.₄O₀.₉₇N₀.₄₂ and 4H-SiC(0001), with two interfaces", "formula": "Sr18C120H24N22O51Si147", "method": "Quenched from the melt with the learned potential PET-MAD, and partly relaxed in r²SCAN with the channel's inner planes held. The barriers use this stack's line-up, HSE06 edges for the channel, and dielectric-dependent PBE0 edges for the vibrating glass. The channel is two mirrored halves, whose backs are capped with hydrogen and face each other across a gap.", "check_against_measurements": {"summary": "Barriers for holes were compared with 18 photoemission values from three groups, mostly of simple oxides on GaN. A change of insulator within one group's values was 0.63 eV off, against 1.03 eV for predicting no change, but among the metal oxides alone it was hardly better than predicting no change. Barriers for electrons failed the same check (1.6 eV off, no better than no change), and oxynitrides, the interface's own dipole and the other properties are unchecked.", "properties": {"barrier for holes": {"bar": "missed, with an error in a change of 0.63 eV, where 0.5 was allowed and predicting no change gives 1.03", "least_change_taken_as_resolved": "0.65 eV"}}, "failed": {"barrier for electrons": "an error in a change of 1.63 eV, against a bar of 0.50 and 1.60 for predicting no change"}}, "known_limit": "Against 12 measured cases on GaN and SiC, ten of this method's conduction edges were within about 0.8 eV, as often high as low. MgO's was about 3 eV too low, and that of an oxide of Al and Ti 1.5 eV too high. So a change in the barrier for electrons between insulators was no better than predicting none.", "caveats": ["By our own rule, a cell is partly crystallised if its cations' strongest Bragg peak is over half a perfect crystal's. Glassy ones have 0.15 to 0.4 of it, and some lie between.", "The hybrid's gaps of these glasses can miss those of real films by about 2 eV either way. Silica's is 9.9 eV against a measured 8.9 (Afanas'ev and Stesmans, 2000), and MgO's barriers on GaN are 2.3 eV for holes and 0.1 for electrons, against a measured 1.2 and 2.8 (Supardan and colleagues, 2019)."], "against_photoemission": "This very pair wasn't compared. In the check's SiO₂ on 4H-SiC, the insulator's conduction edge over the channel's valence edge is 0.13 eV above one group's measured value, and the barrier for holes is 0.88 eV above one group's measured value. Nitrogen moves the valence edge, and this design may miss by another amount.", "quench_ps": 13.8, "partly_crystallised": false, "strongest_bragg_peak_of_the_cations": 0.148, "barriers_ev": {"electrons": 1.108, "holes": 1.585}, "r2scan_gap_at_one_k_point_ev": 2.731, "largest_force_left_ev_angstrom": 0.105, "structure_from_learned_potential": {"lattice_angstrom": [[9.228, 5.328, 0.0], [-9.228, 5.328, 0.0], [0.0, 0.0, 46.99]], "sites_fractional": [["Si", 0.0015, 0.505, 0.5849], ["Si", 0.1678, 0.8361, 0.5862], ["Si", 0.0041, 0.0061, 0.5846], ["Si", 0.1662, 0.3344, 0.5815], ["Si", 0.3324, 0.6705, 0.5814], ["Si", 0.3319, 0.1725, 0.5867], ["Si", 0.5001, 0.5067, 0.5819], ["Si", 0.6664, 0.8358, 0.5823], ["Si", 0.5046, 0.0088, 0.5822], ["Si", 0.6696, 0.3396, 0.5814], ["Si", 0.8289, 0.6674, 0.5847], ["Si", 0.8355, 0.172, 0.5817], ["C", 0.1671, 0.6711, 0.5703], ["C", 0.3346, 0.0053, 0.5718], ["C", 0.1677, 0.1684, 0.5694], ["C", 0.3325, 0.5031, 0.5691], ["C", 0.5009, 0.839, 0.5696], ["C", 0.4998, 0.3378, 0.571], ["C", 0.666, 0.6706, 0.569], ["C", 0.8349, 0.0027, 0.571], ["C", 0.6693, 0.172, 0.5684], ["C", 0.8354, 0.5047, 0.5699], ["C", 0.0004, 0.8365, 0.5719], ["C", 0.0008, 0.3375, 0.5696], ["Si", 0.1663, 0.6676, 0.53], ["Si", 0.3328, 0.0009, 0.5306], ["Si", 0.1669, 0.1661, 0.5297], ["Si", 0.333, 0.5003, 0.529], ["Si", 0.4999, 0.8343, 0.5293], ["Si", 0.4994, 0.3337, 0.53], ["Si", 0.6668, 0.6672, 0.5293], ["Si", 0.834, 0.0002, 0.5298], ["Si", 0.6671, 0.1676, 0.5288], ["Si", 0.8341, 0.5012, 0.5298], ["Si", 0.0004, 0.834, 0.5307], ["Si", 0.9999, 0.3343, 0.5295], ["C", 0.1667, 0.5, 0.5163], ["C", 0.3333, 0.8333, 0.5163], ["C", 0.1667, 1.0, 0.5163], ["C", 0.3333, 0.3333, 0.5163], ["C", 0.5, 0.6667, 0.5163], ["C", 0.5, 0.1667, 0.5163], ["C", 0.6667, 0.5, 0.5163], ["C", 0.8333, 0.8333, 0.5163], ["C", 0.6667, 1.0, 0.5163], ["C", 0.8333, 0.3333, 0.5163], ["C", 0.0, 0.6667, 0.5163], ["C", 0.0, 0.1667, 0.5163], ["Si", 0.1667, 0.5, 0.476], ["Si", 0.3333, 0.8333, 0.476], ["Si", 0.1667, 1.0, 0.476], ["Si", 0.3333, 0.3333, 0.476], ["Si", 0.5, 0.6667, 0.476], ["Si", 0.5, 0.1667, 0.476], ["Si", 0.6667, 0.5, 0.476], ["Si", 0.8333, 0.8333, 0.476], ["Si", 0.6667, 1.0, 0.476], ["Si", 0.8333, 0.3333, 0.476], ["Si", 0.0, 0.6667, 0.476], ["Si", 0.0, 0.1667, 0.476], ["C", 0.1667, 0.6667, 0.4626], ["C", 0.3333, 0.0, 0.4626], ["C", 0.1667, 0.1667, 0.4626], ["C", 0.3333, 0.5, 0.4626], ["C", 0.5, 0.8333, 0.4626], ["C", 0.5, 0.3333, 0.4626], ["C", 0.6667, 0.6667, 0.4626], ["C", 0.8333, 0.0, 0.4626], ["C", 0.6667, 0.1667, 0.4626], ["C", 0.8333, 0.5, 0.4626], ["C", 0.0, 0.8333, 0.4626], ["C", 0.0, 0.3333, 0.4626], ["Si", 0.1667, 0.6667, 0.4224], ["Si", 0.3333, 0.0, 0.4224], ["Si", 0.1667, 0.1667, 0.4224], ["Si", 0.3333, 0.5, 0.4224], ["Si", 0.5, 0.8333, 0.4224], ["Si", 0.5, 0.3333, 0.4224], ["Si", 0.6667, 0.6667, 0.4224], ["Si", 0.8333, 0.0, 0.4224], ["Si", 0.6667, 0.1667, 0.4224], ["Si", 0.8333, 0.5, 0.4224], ["Si", 0.0, 0.8333, 0.4224], ["Si", 0.0, 0.3333, 0.4224], ["C", 1.0, 0.5, 0.4092], ["C", 0.1667, 0.8333, 0.4092], ["C", 0.0, 0.0, 0.4092], ["C", 0.1667, 0.3333, 0.4092], ["C", 0.3333, 0.6667, 0.4092], ["C", 0.3333, 0.1667, 0.4092], ["C", 0.5, 0.5, 0.4092], ["C", 0.6667, 0.8333, 0.4092], ["C", 0.5, 1.0, 0.4092], ["C", 0.6667, 0.3333, 0.4092], ["C", 0.8333, 0.6667, 0.4092], ["C", 0.8333, 0.1667, 0.4092], ["Si", 1.0, 0.5, 0.3689], ["Si", 0.1667, 0.8333, 0.3689], ["Si", 0.0, 0.0, 0.3689], ["Si", 0.1667, 0.3333, 0.3689], ["Si", 0.3333, 0.6667, 0.3689], ["Si", 0.3333, 0.1667, 0.3689], ["Si", 0.5, 0.5, 0.3689], ["Si", 0.6667, 0.8333, 0.3689], ["Si", 0.5, 1.0, 0.3689], ["Si", 0.6667, 0.3333, 0.3689], ["Si", 0.8333, 0.6667, 0.3689], ["Si", 0.8333, 0.1667, 0.3689], ["C", 0.1667, 0.6667, 0.3554], ["C", 0.3333, 0.0, 0.3554], ["C", 0.1667, 0.1667, 0.3554], ["C", 0.3333, 0.5, 0.3554], ["C", 0.5, 0.8333, 0.3554], ["C", 0.5, 0.3333, 0.3554], ["C", 0.6667, 0.6667, 0.3554], ["C", 0.8333, 0.0, 0.3554], ["C", 0.6667, 0.1667, 0.3554], ["C", 0.8333, 0.5, 0.3554], ["C", 0.0, 0.8333, 0.3554], ["C", 0.0, 0.3333, 0.3554], ["H", 0.1667, 0.6667, 0.3327], ["H", 0.3333, 0.0, 0.3327], ["H", 0.1667, 0.1667, 0.3327], ["H", 0.3333, 0.5, 0.3327], ["H", 0.5, 0.8333, 0.3327], ["H", 0.5, 0.3333, 0.3327], ["H", 0.6667, 0.6667, 0.3327], ["H", 0.8333, 0.0, 0.3327], ["H", 0.6667, 0.1667, 0.3327], ["H", 0.8333, 0.5, 0.3327], ["H", 0.0, 0.8333, 0.3327], ["H", 0.0, 0.3333, 0.3327], ["Si", 0.9995, 0.5035, 0.0011], ["Si", 0.1698, 0.8376, 0.0], ["Si", 0.9986, 0.001, 0.0013], ["Si", 0.1635, 0.3337, 0.9954], ["Si", 0.339, 0.6725, 1.0], ["Si", 0.335, 0.1683, 0.9979], ["Si", 0.4954, 0.4977, 0.0015], ["Si", 0.6672, 0.835, 0.9989], ["Si", 0.4957, 0.0018, 0.0009], ["Si", 0.6701, 0.3401, 0.0002], ["Si", 0.832, 0.6672, 0.0016], ["Si", 0.8295, 0.1633, 0.0019], ["C", 0.1687, 0.6694, 0.0128], ["C", 0.3316, 0.0017, 0.0146], ["C", 0.1673, 0.171, 0.0116], ["C", 0.3277, 0.4987, 0.0129], ["C", 0.5029, 0.8379, 0.0134], ["C", 0.5014, 0.3346, 0.0132], ["C", 0.6641, 0.6673, 0.0131], ["C", 0.8312, 0.9983, 0.0149], ["C", 0.6648, 0.1697, 0.013], ["C", 0.8341, 0.5021, 0.015], ["C", 0.001, 0.8343, 0.0132], ["C", 0.9995, 0.334, 0.0118], ["Si", 0.1674, 0.6675, 0.0534], ["Si", 0.3327, 0.0003, 0.0539], ["Si", 0.1674, 0.1686, 0.0526], ["Si", 0.3312, 0.4988, 0.0532], ["Si", 0.5006, 0.834, 0.0535], ["Si", 0.5001, 0.3331, 0.0534], ["Si", 0.6661, 0.6671, 0.0536], ["Si", 0.8325, 0.9992, 0.0542], ["Si", 0.6659, 0.1672, 0.0537], ["Si", 0.8332, 0.5001, 0.0544], ["Si", 0.0007, 0.8338, 0.0537], ["Si", 0.0011, 0.3335, 0.0531], ["C", 0.1667, 0.5, 0.0669], ["C", 0.3333, 0.8333, 0.0669], ["C", 0.1667, 1.0, 0.0669], ["C", 0.3333, 0.3333, 0.0669], ["C", 0.5, 0.6667, 0.0669], ["C", 0.5, 0.1667, 0.0669], ["C", 0.6667, 0.5, 0.0669], ["C", 0.8333, 0.8333, 0.0669], ["C", 0.6667, 1.0, 0.0669], ["C", 0.8333, 0.3333, 0.0669], ["C", 0.0, 0.6667, 0.0669], ["C", 0.0, 0.1667, 0.0669], ["Si", 0.1667, 0.5, 0.1072], ["Si", 0.3333, 0.8333, 0.1072], ["Si", 0.1667, 1.0, 0.1072], ["Si", 0.3333, 0.3333, 0.1072], ["Si", 0.5, 0.6667, 0.1072], ["Si", 0.5, 0.1667, 0.1072], ["Si", 0.6667, 0.5, 0.1072], ["Si", 0.8333, 0.8333, 0.1072], ["Si", 0.6667, 1.0, 0.1072], ["Si", 0.8333, 0.3333, 0.1072], ["Si", 0.0, 0.6667, 0.1072], ["Si", 0.0, 0.1667, 0.1072], ["C", 0.1667, 0.6667, 0.1206], ["C", 0.3333, 0.0, 0.1206], ["C", 0.1667, 0.1667, 0.1206], ["C", 0.3333, 0.5, 0.1206], ["C", 0.5, 0.8333, 0.1206], ["C", 0.5, 0.3333, 0.1206], ["C", 0.6667, 0.6667, 0.1206], ["C", 0.8333, 0.0, 0.1206], ["C", 0.6667, 0.1667, 0.1206], ["C", 0.8333, 0.5, 0.1206], ["C", 0.0, 0.8333, 0.1206], ["C", 0.0, 0.3333, 0.1206], ["Si", 0.1667, 0.6667, 0.1608], ["Si", 0.3333, 0.0, 0.1608], ["Si", 0.1667, 0.1667, 0.1608], ["Si", 0.3333, 0.5, 0.1608], ["Si", 0.5, 0.8333, 0.1608], ["Si", 0.5, 0.3333, 0.1608], ["Si", 0.6667, 0.6667, 0.1608], ["Si", 0.8333, 0.0, 0.1608], ["Si", 0.6667, 0.1667, 0.1608], ["Si", 0.8333, 0.5, 0.1608], ["Si", 0.0, 0.8333, 0.1608], ["Si", 0.0, 0.3333, 0.1608], ["C", 1.0, 0.5, 0.174], ["C", 0.1667, 0.8333, 0.174], ["C", 0.0, 0.0, 0.174], ["C", 0.1667, 0.3333, 0.174], ["C", 0.3333, 0.6667, 0.174], ["C", 0.3333, 0.1667, 0.174], ["C", 0.5, 0.5, 0.174], ["C", 0.6667, 0.8333, 0.174], ["C", 0.5, 1.0, 0.174], ["C", 0.6667, 0.3333, 0.174], ["C", 0.8333, 0.6667, 0.174], ["C", 0.8333, 0.1667, 0.174], ["Si", 1.0, 0.5, 0.2143], ["Si", 0.1667, 0.8333, 0.2143], ["Si", 0.0, 0.0, 0.2143], ["Si", 0.1667, 0.3333, 0.2143], ["Si", 0.3333, 0.6667, 0.2143], ["Si", 0.3333, 0.1667, 0.2143], ["Si", 0.5, 0.5, 0.2143], ["Si", 0.6667, 0.8333, 0.2143], ["Si", 0.5, 1.0, 0.2143], ["Si", 0.6667, 0.3333, 0.2143], ["Si", 0.8333, 0.6667, 0.2143], ["Si", 0.8333, 0.1667, 0.2143], ["C", 0.1667, 0.6667, 0.2278], ["C", 0.3333, 0.0, 0.2278], ["C", 0.1667, 0.1667, 0.2278], ["C", 0.3333, 0.5, 0.2278], ["C", 0.5, 0.8333, 0.2278], ["C", 0.5, 0.3333, 0.2278], ["C", 0.6667, 0.6667, 0.2278], ["C", 0.8333, 0.0, 0.2278], ["C", 0.6667, 0.1667, 0.2278], ["C", 0.8333, 0.5, 0.2278], ["C", 0.0, 0.8333, 0.2278], ["C", 0.0, 0.3333, 0.2278], ["H", 0.1667, 0.6667, 0.2505], ["H", 0.3333, 0.0, 0.2505], ["H", 0.1667, 0.1667, 0.2505], ["H", 0.3333, 0.5, 0.2505], ["H", 0.5, 0.8333, 0.2505], ["H", 0.5, 0.3333, 0.2505], ["H", 0.6667, 0.6667, 0.2505], ["H", 0.8333, 0.0, 0.2505], ["H", 0.6667, 0.1667, 0.2505], ["H", 0.8333, 0.5, 0.2505], ["H", 0.0, 0.8333, 0.2505], ["H", 0.0, 0.3333, 0.2505], ["O", 0.8184, 0.1725, 0.6172], ["Sr", 0.1934, 0.2348, 0.7233], ["O", 0.2781, 0.8372, 0.8002], ["O", 0.1625, 0.3229, 0.6164], ["O", 0.3408, 0.5145, 0.811], ["N", 0.8548, 0.5383, 0.9163], ["O", 0.8051, 0.6551, 0.6182], ["Si", 0.8483, 0.5227, 0.9506], ["N", 0.4749, 0.6798, 0.665], ["Si", 0.6815, 0.1861, 0.6305], ["N", 0.3685, 0.895, 0.7472], ["N", 0.6788, 0.8479, 0.9613], ["Si", 0.0748, 0.2481, 0.9228], ["O", 0.8966, 0.4996, 0.6771], ["N", 0.3625, 0.6737, 0.9637], ["N", 0.8342, 0.2687, 0.7655], ["O", 0.0212, 0.7765, 0.8207], ["Si", 0.8429, 0.0078, 0.9512], ["O", 0.1558, 0.7808, 0.6993], ["Si", 0.6686, 0.8889, 0.8052], ["Sr", 0.1031, 0.0339, 0.8233], ["O", 0.8389, 0.0235, 0.8146], ["Sr", 0.5734, 0.2463, 0.8491], ["Si", 0.2862, 0.216, 0.8781], ["O", 0.9262, 0.1089, 0.7308], ["Si", 0.0907, 0.734, 0.7946], ["Sr", 0.6913, 0.9755, 0.8755], ["O", 0.2058, 0.0238, 0.7251], ["Sr", 0.6643, 0.163, 0.9296], ["O", 0.2027, 0.2475, 0.904], ["N", 0.7847, 0.2565, 0.8195], ["Si", 0.2689, 0.9201, 0.7185], ["N", 0.5024, 0.3938, 0.7522], ["O", 0.3462, 0.9886, 0.9182], ["O", 0.6456, 0.8211, 0.6177], ["O", 0.6912, 0.7874, 0.7826], ["O", 0.457, 0.3031, 0.8854], ["O", 0.2677, 0.2906, 0.8473], ["O", 0.8756, 0.3094, 0.7097], ["O", 0.8286, 0.6488, 0.9671], ["Sr", 0.5163, 0.3724, 0.6534], ["Sr", 0.9988, 0.5784, 0.7286], ["Si", 0.1682, 0.1857, 0.6352], ["O", 0.7005, 0.367, 0.9647], ["Sr", 0.1563, 0.6333, 0.9247], ["O", 0.046, 0.3701, 0.9054], ["Sr", 0.886, 0.862, 0.7368], ["N", 0.592, 0.9841, 0.7899], ["Si", 0.901, 0.4523, 0.8278], ["O", 0.5061, 0.3883, 0.811], ["O", 0.9737, 0.9956, 0.9671], ["O", 0.5362, 0.0355, 0.6178], ["O", 0.6568, 0.0748, 0.7294], ["O", 0.4969, 0.5308, 0.6174], ["Si", 0.4415, 0.2797, 0.7802], ["Si", 0.3333, 0.3619, 0.8155], ["O", 0.6661, 0.32, 0.6167], ["O", 0.5485, 0.5422, 0.7036], ["Si", 0.5194, 0.7683, 0.9392], ["Si", 0.6206, 0.4703, 0.7252], ["O", 0.1306, 0.454, 0.7536], ["Si", 0.8278, 0.1824, 0.7338], ["O", 0.4765, 0.9993, 0.966], ["Sr", 0.1257, 0.4547, 0.654], ["O", 0.1913, 0.8511, 0.9647], ["N", 0.3188, 0.1853, 0.6228], ["O", 0.7677, 0.2423, 0.8834], ["N", 0.9103, 0.092, 0.9204], ["Si", 0.3311, 0.0064, 0.9518], ["O", 0.4237, 0.975, 0.699], ["Sr", 0.8548, 0.041, 0.6626], ["O", 0.1724, 0.8315, 0.6206], ["Sr", 0.3167, 0.6841, 0.8444], ["N", 0.5314, 0.7829, 0.7201], ["N", 0.1758, 0.3565, 0.9561], ["O", 0.3533, 0.6734, 0.617], ["Sr", 0.953, 0.6832, 0.8719], ["N", 0.0088, 0.5373, 0.797], ["O", 0.8198, 0.1393, 0.9675], ["Si", 0.5844, 0.712, 0.6935], ["O", 0.0087, 0.5077, 0.6188], ["O", 0.0412, 0.7684, 0.7649], ["O", 0.0168, 0.0344, 0.6202], ["O", 0.7767, 0.5943, 0.737], ["N", 0.5064, 0.1566, 0.7852], ["Si", 0.508, 0.9244, 0.7231], ["N", 0.3443, 0.1589, 0.9626], ["Si", 0.9054, 0.1939, 0.8239], ["Sr", 0.4108, 0.6041, 0.7613], ["O", 0.5863, 0.8138, 0.8341], ["O", 0.6438, 0.3591, 0.7033], ["O", 0.5589, 0.8993, 0.9179], ["Sr", 0.7412, 0.5944, 0.7917], ["O", 0.7616, 0.8075, 0.688], ["Si", 0.6832, 0.1752, 0.788], ["N", 0.1336, 0.2129, 0.6686], ["O", 0.4726, 0.4858, 0.9668], ["O", 0.9511, 0.198, 0.857], ["O", 0.7839, 0.5008, 0.8351], ["N", 0.694, 0.1967, 0.6651], ["Si", 0.4214, 0.9617, 0.7807], ["N", 0.2235, 0.0395, 0.8701], ["O", 0.9861, 0.5151, 0.9662], ["N", 0.4427, 0.6033, 0.9201], ["O", 0.4623, 0.9953, 0.8669], ["N", 0.267, 0.2263, 0.7895], ["N", 0.0096, 0.4767, 0.8557], ["Si", 0.3479, 0.5119, 0.9498], ["Sr", 0.3642, 0.8715, 0.6526], ["Si", 0.7733, 0.3396, 0.6868], ["O", 0.0407, 0.2952, 0.8031], ["Si", 0.94, 0.3301, 0.877], ["O", 0.2071, 0.7766, 0.8817], ["Sr", 0.5776, 0.4662, 0.9212], ["Si", 0.311, 0.9536, 0.8829], ["Sr", 0.9685, 0.7264, 0.6541], ["Si", 0.5011, 0.6771, 0.6309], ["Si", 0.0143, 0.3938, 0.7789]]}, "structure_after_r2scan": {"lattice_angstrom": [[9.228, 5.328, 0.0], [-9.228, 5.328, 0.0], [0.0, 0.0, 46.99]], "sites_fractional": [["Si", 0.0022, 0.5028, 0.5852], ["Si", 0.168, 0.8335, 0.5857], ["Si", 0.0036, 0.0022, 0.5833], ["Si", 0.1656, 0.331, 0.5819], ["Si", 0.3334, 0.6672, 0.5816], ["Si", 0.3312, 0.1685, 0.5862], ["Si", 0.5004, 0.5028, 0.5815], ["Si", 0.6654, 0.832, 0.5819], ["Si", 0.5031, 0.004, 0.5813], ["Si", 0.6696, 0.3351, 0.5816], ["Si", 0.8294, 0.6659, 0.5845], ["Si", 0.8351, 0.1686, 0.5815], ["C", 0.1677, 0.668, 0.5704], ["C", 0.3342, 0.0024, 0.5712], ["C", 0.1675, 0.1665, 0.569], ["C", 0.332, 0.4994, 0.5692], ["C", 0.5005, 0.8354, 0.5692], ["C", 0.5006, 0.3345, 0.5709], ["C", 0.666, 0.6678, 0.5687], ["C", 0.8338, 0.9997, 0.5706], ["C", 0.6691, 0.1687, 0.5682], ["C", 0.8353, 0.5018, 0.5703], ["C", 0.0005, 0.8335, 0.5712], ["C", 0.0008, 0.3352, 0.57], ["Si", 0.1664, 0.6669, 0.5301], ["Si", 0.3327, 0.0004, 0.5304], ["Si", 0.1671, 0.1661, 0.5295], ["Si", 0.3326, 0.4996, 0.5292], ["Si", 0.4997, 0.8336, 0.5292], ["Si", 0.4997, 0.3332, 0.53], ["Si", 0.6669, 0.6668, 0.5292], ["Si", 0.8336, 0.9995, 0.5297], ["Si", 0.6672, 0.1673, 0.5288], ["Si", 0.8341, 0.5006, 0.5301], ["Si", 0.0004, 0.8332, 0.5305], ["Si", 0.0, 0.334, 0.5297], ["C", 0.1667, 0.5, 0.5163], ["C", 0.3333, 0.8333, 0.5163], ["C", 0.1667, 1.0, 0.5163], ["C", 0.3333, 0.3333, 0.5163], ["C", 0.5, 0.6667, 0.5163], ["C", 0.5, 0.1667, 0.5163], ["C", 0.6667, 0.5, 0.5163], ["C", 0.8333, 0.8333, 0.5163], ["C", 0.6667, 1.0, 0.5163], ["C", 0.8333, 0.3333, 0.5163], ["C", 0.0, 0.6667, 0.5163], ["C", 0.0, 0.1667, 0.5163], ["Si", 0.1667, 0.5, 0.476], ["Si", 0.3333, 0.8333, 0.476], ["Si", 0.1667, 1.0, 0.476], ["Si", 0.3333, 0.3333, 0.476], ["Si", 0.5, 0.6667, 0.476], ["Si", 0.5, 0.1667, 0.476], ["Si", 0.6667, 0.5, 0.476], ["Si", 0.8333, 0.8333, 0.476], ["Si", 0.6667, 1.0, 0.476], ["Si", 0.8333, 0.3333, 0.476], ["Si", 0.0, 0.6667, 0.476], ["Si", 0.0, 0.1667, 0.476], ["C", 0.1667, 0.6667, 0.4626], ["C", 0.3333, 0.0, 0.4626], ["C", 0.1667, 0.1667, 0.4626], ["C", 0.3333, 0.5, 0.4626], ["C", 0.5, 0.8333, 0.4626], ["C", 0.5, 0.3333, 0.4626], ["C", 0.6667, 0.6667, 0.4626], ["C", 0.8333, 0.0, 0.4626], ["C", 0.6667, 0.1667, 0.4626], ["C", 0.8333, 0.5, 0.4626], ["C", 0.0, 0.8333, 0.4626], ["C", 0.0, 0.3333, 0.4626], ["Si", 0.1667, 0.6667, 0.4224], ["Si", 0.3333, 0.0, 0.4224], ["Si", 0.1667, 0.1667, 0.4224], ["Si", 0.3333, 0.5, 0.4224], ["Si", 0.5, 0.8333, 0.4224], ["Si", 0.5, 0.3333, 0.4224], ["Si", 0.6667, 0.6667, 0.4224], ["Si", 0.8333, 0.0, 0.4224], ["Si", 0.6667, 0.1667, 0.4224], ["Si", 0.8333, 0.5, 0.4224], ["Si", 0.0, 0.8333, 0.4224], ["Si", 0.0, 0.3333, 0.4224], ["C", 1.0, 0.5, 0.4092], ["C", 0.1667, 0.8333, 0.4092], ["C", 0.0, 0.0, 0.4092], ["C", 0.1667, 0.3333, 0.4092], ["C", 0.3333, 0.6667, 0.4092], ["C", 0.3333, 0.1667, 0.4092], ["C", 0.5, 0.5, 0.4092], ["C", 0.6667, 0.8333, 0.4092], ["C", 0.5, 1.0, 0.4092], ["C", 0.6667, 0.3333, 0.4092], ["C", 0.8333, 0.6667, 0.4092], ["C", 0.8333, 0.1667, 0.4092], ["Si", 1.0, 0.5, 0.3689], ["Si", 0.1667, 0.8333, 0.3689], ["Si", 0.0, 0.0, 0.3689], ["Si", 0.1667, 0.3333, 0.3689], ["Si", 0.3333, 0.6667, 0.3689], ["Si", 0.3333, 0.1667, 0.3689], ["Si", 0.5, 0.5, 0.3689], ["Si", 0.6667, 0.8333, 0.3689], ["Si", 0.5, 1.0, 0.3689], ["Si", 0.6667, 0.3333, 0.3689], ["Si", 0.8333, 0.6667, 0.3689], ["Si", 0.8333, 0.1667, 0.3689], ["C", 0.1667, 0.6667, 0.3554], ["C", 0.3333, 0.0, 0.3554], ["C", 0.1667, 0.1667, 0.3554], ["C", 0.3333, 0.5, 0.3554], ["C", 0.5, 0.8333, 0.3554], ["C", 0.5, 0.3333, 0.3554], ["C", 0.6667, 0.6667, 0.3554], ["C", 0.8333, 0.0, 0.3554], ["C", 0.6667, 0.1667, 0.3554], ["C", 0.8333, 0.5, 0.3554], ["C", 0.0, 0.8333, 0.3554], ["C", 0.0, 0.3333, 0.3554], ["H", 0.1667, 0.6667, 0.3327], ["H", 0.3333, 0.0, 0.3327], ["H", 0.1667, 0.1667, 0.3327], ["H", 0.3333, 0.5, 0.3327], ["H", 0.5, 0.8333, 0.3327], ["H", 0.5, 0.3333, 0.3327], ["H", 0.6667, 0.6667, 0.3327], ["H", 0.8333, 0.0, 0.3327], ["H", 0.6667, 0.1667, 0.3327], ["H", 0.8333, 0.5, 0.3327], ["H", 0.0, 0.8333, 0.3327], ["H", 0.0, 0.3333, 0.3327], ["Si", 0.9984, 0.5009, 0.0013], ["Si", 0.1683, 0.8341, 0.0005], ["Si", 0.9982, 0.9985, 0.0013], ["Si", 0.1634, 0.3307, 0.9956], ["Si", 0.3389, 0.6697, 0.0001], ["Si", 0.3349, 0.1653, 0.9975], ["Si", 0.4957, 0.4952, 0.0017], ["Si", 0.6672, 0.8324, 0.999], ["Si", 0.4954, 0.9988, 0.001], ["Si", 0.6693, 0.3373, 0.0005], ["Si", 0.8318, 0.6648, 0.0014], ["Si", 0.8295, 0.1613, 0.0016], ["C", 0.1683, 0.6665, 0.0128], ["C", 0.3314, 0.9994, 0.0145], ["C", 0.1674, 0.1682, 0.0115], ["C", 0.3282, 0.4967, 0.013], ["C", 0.5026, 0.8355, 0.0134], ["C", 0.5005, 0.3318, 0.0132], ["C", 0.6642, 0.665, 0.0131], ["C", 0.8314, 0.9969, 0.0148], ["C", 0.6647, 0.1671, 0.0129], ["C", 0.8337, 0.5001, 0.0151], ["C", 0.0002, 0.8321, 0.0133], ["C", 0.999, 0.3319, 0.0117], ["Si", 0.1673, 0.6669, 0.0534], ["Si", 0.3327, 0.0, 0.0538], ["Si", 0.1674, 0.168, 0.0526], ["Si", 0.3311, 0.4984, 0.0533], ["Si", 0.5007, 0.8337, 0.0535], ["Si", 0.4999, 0.3324, 0.0534], ["Si", 0.6661, 0.6666, 0.0535], ["Si", 0.8323, 0.9989, 0.0541], ["Si", 0.6659, 0.1667, 0.0536], ["Si", 0.833, 0.4998, 0.0543], ["Si", 0.0004, 0.8333, 0.0536], ["Si", 0.0008, 0.333, 0.053], ["C", 0.1667, 0.5, 0.0669], ["C", 0.3333, 0.8333, 0.0669], ["C", 0.1667, 1.0, 0.0669], ["C", 0.3333, 0.3333, 0.0669], ["C", 0.5, 0.6667, 0.0669], ["C", 0.5, 0.1667, 0.0669], ["C", 0.6667, 0.5, 0.0669], ["C", 0.8333, 0.8333, 0.0669], ["C", 0.6667, 1.0, 0.0669], ["C", 0.8333, 0.3333, 0.0669], ["C", 0.0, 0.6667, 0.0669], ["C", 0.0, 0.1667, 0.0669], ["Si", 0.1667, 0.5, 0.1072], ["Si", 0.3333, 0.8333, 0.1072], ["Si", 0.1667, 1.0, 0.1072], ["Si", 0.3333, 0.3333, 0.1072], ["Si", 0.5, 0.6667, 0.1072], ["Si", 0.5, 0.1667, 0.1072], ["Si", 0.6667, 0.5, 0.1072], ["Si", 0.8333, 0.8333, 0.1072], ["Si", 0.6667, 1.0, 0.1072], ["Si", 0.8333, 0.3333, 0.1072], ["Si", 0.0, 0.6667, 0.1072], ["Si", 0.0, 0.1667, 0.1072], ["C", 0.1667, 0.6667, 0.1206], ["C", 0.3333, 0.0, 0.1206], ["C", 0.1667, 0.1667, 0.1206], ["C", 0.3333, 0.5, 0.1206], ["C", 0.5, 0.8333, 0.1206], ["C", 0.5, 0.3333, 0.1206], ["C", 0.6667, 0.6667, 0.1206], ["C", 0.8333, 0.0, 0.1206], ["C", 0.6667, 0.1667, 0.1206], ["C", 0.8333, 0.5, 0.1206], ["C", 0.0, 0.8333, 0.1206], ["C", 0.0, 0.3333, 0.1206], ["Si", 0.1667, 0.6667, 0.1608], ["Si", 0.3333, 0.0, 0.1608], ["Si", 0.1667, 0.1667, 0.1608], ["Si", 0.3333, 0.5, 0.1608], ["Si", 0.5, 0.8333, 0.1608], ["Si", 0.5, 0.3333, 0.1608], ["Si", 0.6667, 0.6667, 0.1608], ["Si", 0.8333, 0.0, 0.1608], ["Si", 0.6667, 0.1667, 0.1608], ["Si", 0.8333, 0.5, 0.1608], ["Si", 0.0, 0.8333, 0.1608], ["Si", 0.0, 0.3333, 0.1608], ["C", 1.0, 0.5, 0.174], ["C", 0.1667, 0.8333, 0.174], ["C", 0.0, 0.0, 0.174], ["C", 0.1667, 0.3333, 0.174], ["C", 0.3333, 0.6667, 0.174], ["C", 0.3333, 0.1667, 0.174], ["C", 0.5, 0.5, 0.174], ["C", 0.6667, 0.8333, 0.174], ["C", 0.5, 1.0, 0.174], ["C", 0.6667, 0.3333, 0.174], ["C", 0.8333, 0.6667, 0.174], ["C", 0.8333, 0.1667, 0.174], ["Si", 1.0, 0.5, 0.2143], ["Si", 0.1667, 0.8333, 0.2143], ["Si", 0.0, 0.0, 0.2143], ["Si", 0.1667, 0.3333, 0.2143], ["Si", 0.3333, 0.6667, 0.2143], ["Si", 0.3333, 0.1667, 0.2143], ["Si", 0.5, 0.5, 0.2143], ["Si", 0.6667, 0.8333, 0.2143], ["Si", 0.5, 1.0, 0.2143], ["Si", 0.6667, 0.3333, 0.2143], ["Si", 0.8333, 0.6667, 0.2143], ["Si", 0.8333, 0.1667, 0.2143], ["C", 0.1667, 0.6667, 0.2278], ["C", 0.3333, 0.0, 0.2278], ["C", 0.1667, 0.1667, 0.2278], ["C", 0.3333, 0.5, 0.2278], ["C", 0.5, 0.8333, 0.2278], ["C", 0.5, 0.3333, 0.2278], ["C", 0.6667, 0.6667, 0.2278], ["C", 0.8333, 0.0, 0.2278], ["C", 0.6667, 0.1667, 0.2278], ["C", 0.8333, 0.5, 0.2278], ["C", 0.0, 0.8333, 0.2278], ["C", 0.0, 0.3333, 0.2278], ["H", 0.1667, 0.6667, 0.2505], ["H", 0.3333, 0.0, 0.2505], ["H", 0.1667, 0.1667, 0.2505], ["H", 0.3333, 0.5, 0.2505], ["H", 0.5, 0.8333, 0.2505], ["H", 0.5, 0.3333, 0.2505], ["H", 0.6667, 0.6667, 0.2505], ["H", 0.8333, 0.0, 0.2505], ["H", 0.6667, 0.1667, 0.2505], ["H", 0.8333, 0.5, 0.2505], ["H", 0.0, 0.8333, 0.2505], ["H", 0.0, 0.3333, 0.2505], ["O", 0.818, 0.1665, 0.6172], ["Sr", 0.1928, 0.1867, 0.7207], ["O", 0.2702, 0.8105, 0.8002], ["O", 0.1595, 0.3147, 0.6169], ["O", 0.3368, 0.485, 0.8112], ["N", 0.8478, 0.5246, 0.9163], ["O", 0.8089, 0.6581, 0.6181], ["Si", 0.845, 0.5168, 0.9508], ["N", 0.4831, 0.6671, 0.6653], ["Si", 0.6758, 0.1712, 0.6302], ["N", 0.3748, 0.8488, 0.748], ["N", 0.6789, 0.8441, 0.9614], ["Si", 0.077, 0.2393, 0.9231], ["O", 0.8765, 0.4597, 0.6777], ["N", 0.364, 0.6686, 0.9636], ["N", 0.8263, 0.2401, 0.7652], ["O", 0.0108, 0.7503, 0.8196], ["Si", 0.8423, 0.0029, 0.9513], ["O", 0.1602, 0.7372, 0.6997], ["Si", 0.6636, 0.8628, 0.8074], ["Sr", 0.0941, 0.0064, 0.8243], ["O", 0.8329, 0.9996, 0.8169], ["Sr", 0.5689, 0.2274, 0.8493], ["Si", 0.2834, 0.193, 0.8792], ["O", 0.9357, 0.0854, 0.7343], ["Si", 0.0843, 0.7082, 0.794], ["Sr", 0.6859, 0.9638, 0.8758], ["O", 0.2404, 0.9979, 0.7223], ["Sr", 0.662, 0.1595, 0.9297], ["O", 0.2027, 0.2342, 0.9041], ["N", 0.779, 0.2331, 0.8196], ["Si", 0.2802, 0.875, 0.7184], ["N", 0.4717, 0.3517, 0.7497], ["O", 0.3376, 0.9682, 0.9186], ["O", 0.6452, 0.8149, 0.6175], ["O", 0.6881, 0.7631, 0.7849], ["O", 0.4538, 0.2751, 0.8872], ["O", 0.274, 0.2708, 0.8481], ["O", 0.8687, 0.2678, 0.7085], ["O", 0.8295, 0.6461, 0.9668], ["Sr", 0.5173, 0.3615, 0.6526], ["Sr", 0.9805, 0.5482, 0.7288], ["Si", 0.1642, 0.1728, 0.6345], ["O", 0.6981, 0.3627, 0.965], ["Sr", 0.1571, 0.6291, 0.9265], ["O", 0.0504, 0.3614, 0.9051], ["Sr", 0.835, 0.8241, 0.7386], ["N", 0.5879, 0.9579, 0.7921], ["Si", 0.8951, 0.4292, 0.8279], ["O", 0.504, 0.3616, 0.8089], ["O", 0.9735, 0.9916, 0.9671], ["O", 0.5326, 0.0247, 0.6167], ["O", 0.6636, 0.0287, 0.7302], ["O", 0.4984, 0.5234, 0.617], ["Si", 0.43, 0.2458, 0.779], ["Si", 0.3313, 0.3331, 0.8156], ["O", 0.6662, 0.3103, 0.617], ["O", 0.5495, 0.5024, 0.7], ["Si", 0.5203, 0.7625, 0.9394], ["Si", 0.605, 0.4307, 0.7256], ["O", 0.1179, 0.4297, 0.7534], ["Si", 0.8304, 0.1514, 0.7347], ["O", 0.4748, 0.9933, 0.966], ["Sr", 0.0808, 0.4049, 0.6566], ["O", 0.1884, 0.8451, 0.9651], ["N", 0.3176, 0.1789, 0.6222], ["O", 0.7692, 0.2298, 0.8834], ["N", 0.9115, 0.0843, 0.9203], ["Si", 0.3287, 0.9981, 0.952], ["O", 0.4332, 0.9171, 0.6992], ["Sr", 0.8395, 0.9892, 0.6578], ["O", 0.1727, 0.8282, 0.62], ["Sr", 0.3114, 0.6448, 0.8473], ["N", 0.5472, 0.7386, 0.7229], ["N", 0.1767, 0.3511, 0.9559], ["O", 0.3584, 0.6706, 0.617], ["Sr", 0.951, 0.6631, 0.872], ["N", 0.9969, 0.5104, 0.7965], ["O", 0.8201, 0.1358, 0.967], ["Si", 0.5875, 0.6761, 0.693], ["O", 0.0088, 0.5058, 0.6194], ["O", 0.0389, 0.7422, 0.7639], ["O", 0.0155, 0.0261, 0.6185], ["O", 0.7551, 0.5565, 0.7393], ["N", 0.4993, 0.1252, 0.7832], ["Si", 0.5162, 0.8768, 0.7246], ["N", 0.3448, 0.1535, 0.962], ["Si", 0.9006, 0.1721, 0.8245], ["Sr", 0.3867, 0.5613, 0.7615], ["O", 0.5825, 0.7859, 0.8363], ["O", 0.6357, 0.3158, 0.707], ["O", 0.5585, 0.8932, 0.9182], ["Sr", 0.7402, 0.5724, 0.7931], ["O", 0.7641, 0.7711, 0.6872], ["Si", 0.6766, 0.1476, 0.7882], ["N", 0.1195, 0.1861, 0.668], ["O", 0.4722, 0.4799, 0.967], ["O", 0.9513, 0.1818, 0.8574], ["O", 0.7784, 0.4767, 0.8361], ["N", 0.675, 0.1644, 0.6648], ["Si", 0.4179, 0.9289, 0.7809], ["N", 0.2162, 0.0162, 0.8708], ["O", 0.9839, 0.5111, 0.9662], ["N", 0.4435, 0.597, 0.9201], ["O", 0.4611, 0.9817, 0.8678], ["N", 0.2598, 0.193, 0.791], ["N", 0.0089, 0.4578, 0.855], ["Si", 0.3488, 0.5067, 0.95], ["Sr", 0.3623, 0.8586, 0.6516], ["Si", 0.7577, 0.2985, 0.6881], ["O", 0.0333, 0.2699, 0.8029], ["Si", 0.9416, 0.3147, 0.8771], ["O", 0.2076, 0.7564, 0.8816], ["Sr", 0.5696, 0.4474, 0.9219], ["Si", 0.3077, 0.9339, 0.8834], ["Sr", 0.9699, 0.6847, 0.6521], ["Si", 0.5018, 0.6675, 0.631], ["Si", 0.0034, 0.3669, 0.7789]]}, "definitions": "The barrier for holes is the channel's valence edge less the insulator's, and that for electrons is the insulator's conduction edge less the channel's. By our own rule, the glass's valence edge passes over one filled level for every 20 anions, which in oxides usually puts it 0.2 to 0.7 eV under the highest, and with nitrogen can put it further. Its conduction edge passes over up to as many empty levels that are spread over fewer than ten atoms.", "run_times": ["r²SCAN and HSE06 on the channel's crystal (8 atoms): 8 s on 16 vCPUs (Intel Xeon).", "melt, quench and vibrations of the glass with PET-MAD, 6 runs (115 atoms): 3,086 to 3,284 s each on 4 vCPUs (AMD EPYC).", "r²SCAN relaxation of the glass in the DFT code, 6 runs (115 atoms): 226 to 850 s each on 16 vCPUs (AMD EPYC, Intel Xeon).", "levels of the glass in the DFT code, once with HSE06 and twice with dielectric-dependent PBE0, 6 runs (115 atoms): 249 to 459 s each on 16 vCPUs (AMD EPYC, Intel Xeon).", "melt and quench of the insulator on the channel with PET-MAD, 10 runs (286 atoms): 946 to 1,832 s each on 16 vCPUs (AMD EPYC, Intel Xeon).", "r²SCAN relaxation of the stack in the DFT code, 10 runs (382 atoms): 162 to 600 s each on 16 vCPUs (AMD EPYC, Intel Xeon)."]}